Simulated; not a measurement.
{"formula": "Y2MgInC", "space_group": "P4/mmm", "property": "Bader charges", "method": {"name": "r²SCAN, with Bader's analysis of the density", "program": "our DFT code", "known_error": "In our tests on over 100 crystals, our DFT code's and VASP's mean charges of an element differed by 0.01 e in the median, and by about 0.3 e at most, in perchlorates, where our DFT code's match a calculation with all the electrons."}, "notes": ["A Bader charge is not an oxidation state: in a salt it's usually smaller, and in an alloy it also counts how the atoms share the space.", "Our own script averages the atoms' charges, and gives any maximum of the density on a bond between two like atoms of a non-metal or metalloid to those atoms.", "Electrons between the atoms, as in an electride, count as an atom's unless the density has a maximum there."], "values": {"mean_charges_e": {"Y": 1.63, "Mg": 1.53, "In": -2.17, "C": -2.61}, "mean_basin_volumes_Å3": {"Y": 16.9, "Mg": 7.1, "In": 44.6, "C": 23.1}}, "structure": {"cell": {"a": 4.952, "c": 4.425}, "sites": [["Y", "2e", 0, 0.5, 0.5], ["Mg", "1a", 0, 0, 0], ["In", "1c", 0.5, 0.5, 0], ["C", "1b", 0, 0, 0.5]], "relaxed_in": "r²SCAN", "starting_structure": "a calculated one from the Alexandria database"}, "ground_state": {"method": "r²SCAN", "program": "our DFT code", "energy_above_hull_meV_per_atom": 71, "magnetic_order": "none"}, "run_times": {"this_property": ["Our DFT code, r²SCAN single point with Bader charges (5 atoms, 784 k-points): 12 s on 4 vCPUs (AMD EPYC)."]}}